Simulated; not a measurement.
{"formula": "MnInZrTe3", "space_group": "Cmcm", "property": "altermagnetism and spin splitting", "method": {"name": "r²SCAN+rVV10", "program": "dft", "known_error": "Its classing of a given order agreed with a second analysis for all 137 antiferromagnets in our tests, so it is as sure as the calculated order and structure."}, "notes": ["These values belong to the calculated collinear order, which may well not be the real one, and another order would have others.", "The values leave out spin–orbit coupling.", "The remaining notes are on the crystal's structure and ground state.", "r²SCAN+rVV10 can give a metal moments that are too large, or that the real one lacks, and can choose the wrong order."], "caution": "The crystal's structure or ground state is in some doubt; see the notes after the results.", "values": {"is_altermagnet": false, "largest_spin_moment_within_a_sphere_μB": 4.03}, "structure": {"cell": {"a": 4.107, "b": 14.991, "c": 10.909}, "sites": [["Mn", "4c", 0, 0.4576, 0.25], ["In", "4c", 0, 0.7563, 0.25], ["Zr", "4a", 0, 0, 0], ["Te", "4c", 0, 0.0752, 0.25], ["Te", "8f", 0, 0.3619, 0.0446]], "relaxed_in": "r²SCAN+rVV10", "starting_structure": "a calculated one from the Open Quantum Materials Database"}, "ground_state": {"method": "r²SCAN+rVV10", "program": "dft", "energy_above_hull_meV_per_atom": 58, "magnetic_order": "antiferromagnetic", "kind_of_order_is_decided_in_this_method": false}, "notes_on_the_results": {"notes": ["In the calculated order, spins are parallel out to 6.95 Å, and opposed in all of the Mn–Mn pairs at 7.77 Å and in none at 8.21 Å. The real crystal's pattern can be another.", "It isn't an altermagnet, since a translation takes one spin's atoms to the other's, which makes the two spins' bands the same at every k-point. None of the orders that were searched is one.", "The remaining notes are on the crystal's structure and ground state.", "The magnetic order is undecided, since the lowest states are too close to rank with confidence."]}}